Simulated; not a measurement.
{"material": "an amorphous solid of 43.1% SiO₂, 56.9% PbO by moles", "nominal_atomic_percent": {"O": 58.86, "Pb": 23.41, "Si": 17.73}, "how_its_cells_were_made": "The learned potential PET-MAD-S 1.6 cooled 6 melts of about 101 atoms (starting temperature 3800 to 4200 K) at 83 to 91 K/ps, with its pressure corrected to DFT's, to 45% of their starting temperature, and then to 300 K in a few ps. VASP, in r²SCAN+rVV10 without spin, then relaxed each glass's atoms and volume at 0 K. Springs kept the hot anions from pairing. So fast a quench leaves more disorder than a real glass has, and the composition may really crystallise or unmix.", "cell": "Number 3 of 6. One cell's values scatter about the glass's.", "atoms_in_the_cell": {"O": 60, "Pb": 24, "Si": 18}, "structure": {"method": "A learned potential's quench, last relaxed in r²SCAN+rVV10 by our DFT code.", "cubic_cell_side_angstrom": 12.017, "positions_angstrom": {"O": [[6.28, 3.92, 7.08], [10.78, 9.21, 1.67], [11.28, 11.32, 3.77], [6.27, 8.84, 8.96], [7.02, 7.02, 11.14], [7.79, 1.98, 6.14], [3.65, 3.31, 11.01], [1.87, 3.55, 5.44], [0.59, 4.21, 2.79], [4.66, 0.84, 3.72], [10.88, 10.06, 6.15], [0.4, 0.09, 5.96], [8.93, 9.05, 8.31], [9.36, 9.11, 11.48], [0.38, 11.8, 9.91], [4.59, 8.04, 4.66], [3.19, 2.71, 2.57], [5.63, 4.71, 1.06], [2.73, 11.46, 10.92], [9.8, 0.43, 5.8], [5.76, 3.2, 3.27], [6.06, 6.33, 5.98], [10.07, 2.56, 7.42], [1.93, 7.97, 2.79], [6.44, 10.08, 3.2], [7.75, 4.89, 2.62], [7.32, 6.02, 8.25], [0.68, 11.45, 0.59], [0.35, 6.45, 4.87], [8.09, 8.7, 1.74], [9.82, 6.87, 0.92], [1.44, 2.34, 10.26], [4.96, 11.11, 5.6], [6.38, 0.59, 10.79], [8.47, 5.1, 6.05], [0.22, 2.42, 0.82], [8.84, 9.62, 4.19], [6.38, 1.62, 8.4], [11.73, 6.76, 10.46], [2.05, 10.61, 7.41], [11.83, 4.92, 7.03], [5.35, 5.77, 3.49], [10.24, 3.92, 1.7], [5.14, 1.75, 6.13], [7.16, 7.59, 3.93], [11.62, 7.54, 7.16], [11.19, 4.11, 10.09], [2.85, 3.48, 8.38], [1.96, 10.16, 4.79], [1.08, 9.4, 10.83], [2.08, 6.38, 6.87], [1.71, 5.02, 10.2], [7.02, 9.61, 6.59], [4.83, 11.47, 8.93], [0.25, 5.04, 0.32], [5.19, 1.56, 1.22], [2.83, 0.55, 5.69], [7.44, 11.23, 8.71], [5.39, 9.9, 0.09], [10.0, 2.8, 4.73]], "Pb": [[11.97, 9.54, 8.33], [1.28, 2.24, 3.78], [9.45, 8.22, 6.14], [8.69, 4.98, 0.54], [0.66, 2.83, 7.18], [6.62, 11.61, 0.77], [9.79, 4.87, 4.0], [3.52, 9.51, 3.17], [5.96, 7.8, 0.84], [2.61, 0.52, 8.82], [2.13, 5.78, 3.64], [2.44, 1.59, 0.44], [5.79, 3.08, 11.47], [10.7, 11.5, 1.66], [11.29, 1.83, 10.71], [9.18, 7.45, 10.05], [4.14, 9.74, 10.32], [9.88, 4.7, 8.14], [0.52, 7.84, 0.34], [3.5, 4.69, 6.56], [4.61, 9.22, 6.76], [0.09, 8.71, 3.94], [7.33, 11.32, 5.02], [5.67, 6.71, 9.47]], "Si": [[7.64, 9.03, 3.3], [9.53, 8.46, 0.92], [11.02, 11.47, 5.35], [11.82, 3.89, 1.4], [4.7, 2.12, 2.68], [0.51, 6.34, 6.52], [1.13, 10.99, 11.12], [1.82, 11.27, 5.94], [5.78, 6.96, 4.5], [6.15, 4.63, 2.58], [6.25, 0.2, 9.24], [4.41, 0.56, 5.3], [7.09, 5.34, 6.8], [2.46, 3.6, 9.94], [9.45, 2.04, 6.02], [0.17, 5.24, 10.7], [6.44, 2.31, 6.94], [7.44, 9.68, 8.19]]}}, "density": {"method": "The volume that VASP's r²SCAN+rVV10 gave after the learned potential's quench.", "known_error": "It was 4% from the measured density (root mean square) in 45 oxide glasses and dense films.", "g_per_cm3": 6.16}, "thermal_conductivity": {"method": "Calculated by the harmonic theory of Allen and Feldman, in r²SCAN+rVV10 without spin, by our plane-wave PAW DFT code. That relaxed the cell's atoms again at its volume, to 0.003 eV/Å, and found its force constants by perturbation theory, at 500 eV and Γ. They were interpolated to 4×4×4 wavevectors, with the long-ranged forces of the Born charges. A mode's diffusivity sums its couplings to the others by the heat flux, and we gave that sum's delta function a Gaussian's standard deviation of 0.99 meV, which is four spacings of the lower half of the modes. The modes have Bose–Einstein statistics, and the structure is frozen at every temperature. Anharmonicity, the long free paths of sound waves, any electrons' heat and a film's interfaces are left out.", "known_error": "It usually reads low, and it failed its check on films. For about 55 bulk oxide glasses at room temperature, it gave a median 0.8 of the measured value, and 0.65 to 1.1 for eight in ten. About a quarter of those were measured as diffusivities, which we multiplied by our own heat capacities. For 19 oxide and nitride films the median was 0.8 too, but that range was 0.5 to 1.6, and it predicted the changes between one laboratory's films no better than assuming none. In–Zn and In–Ga–Zn oxides read 0.45 to 0.75, and no oxide of Hf or Zr could be checked. Other temperatures are nearly unchecked, and the cold values can be much lower still, as Si₃N₄'s was at 100 K.", "at_300_k_w_per_m_k": 0.404, "along_x_y_and_z_at_300_k_w_per_m_k": [0.39, 0.414, 0.408], "by_temperature_w_per_m_k": {"100 K": 0.241, "150 K": 0.305, "200 K": 0.349, "250 K": 0.381, "300 K": 0.404, "400 K": 0.435, "500 K": 0.454, "600 K": 0.467}}, "dielectric_response": {"method": "Perturbation theory in r²SCAN+rVV10 by our DFT code, on a shifted 2×2×2 mesh, with the ions' part from the harmonic modes at Γ. One soft mode can dominate that part in a cell.", "known_error": "These weren't themselves checked against measurements. In 356 oxide cells both constants were a median 2% above those of a method in VASP, whose static constant erred by about 25% against measured oxides. That one was 1.6 to 1.8 times too high for five of nine films with much La or Zr, and only 0.4 to 0.6 of the four highest measured constants, those of Nb₂O₅, SrTa₂O₆, LaLuO₃ and a bismuth borate.", "electronic_dielectric_constant": 3.7, "static_dielectric_constant": 13.3, "mean_born_charges_e": {"O": -2.12, "Pb": 2.81, "Si": 3.33}}, "run_times": ["r²SCAN+rVV10 relaxation, perturbation theory with a field and Allen–Feldman sums in our DFT code (102 atoms): 782 s on 16 vCPUs (AMD EPYC)."]}